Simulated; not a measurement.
{"formula": "Ti2V2Mo3", "space_group": "R-3m", "property": "orbital make-up of the electronic states", "method": {"name": "r²SCAN, with Löwdin's projections of the states", "program": "our DFT code", "known_error": "In our tests on 61 crystals, our DFT code and VASP agreed within 0.05 eV on a centre and 1 point on a share nine times in ten, but another choice of orbitals often changes a share by 10 to 60% of itself, and typically moves a centre by 0.1 eV, or by 0.3 for an early metal's d and 0.7 for a metal's p."}, "notes": ["Our DFT code projects the states on free atoms' orbitals, made orthogonal by Löwdin's method, and our own script averages over energy, so counts and shares are approximate.", "A shell's centre is the mean energy of the middle 80% of its filled states, over all its element's atoms, and its marks are the means around their 10% and 90% points. Its count includes its share of the bonds, so a formally empty shell has one too.", "Energies are from the Fermi level, and states are counted down to −17 eV. A shell may have gaps between its marks, so its centre is a mean and needn't be a level. Weight in a distant band can pull a mark far out, and the centre too.", "Densities of states are of both spins, and are converged to about 5%, except beside narrow peaks and in dips. Those at the Fermi level are averaged over about 0.1 eV, so beside a steep edge they take in its tail.", "The rest of the states lies in shells that aren't named, such as most elements' outer s, or in no orbital, as between the atoms. Most metals' empty p shells aren't projected on, so their neighbours' counts and shares take in part of that weight.", "The remaining notes are on the crystal's structure and ground state.", "r²SCAN can give a metal moments that are too large, or that the real one lacks, and can choose the wrong order."], "structure": {"cell": {"a": 4.387, "c": 19.275}, "sites": [["Ti", "6c", 0, 0, 0.4258], ["V", "6c", 0, 0, 0.2872], ["Mo", "3a", 0, 0, 0], ["Mo", "6c", 0, 0, 0.1457]], "relaxed_in": "r²SCAN", "starting_structure": "a calculated one from the Alexandria database"}, "values": {"filled_shells": {"Ti 3d": {"electrons_per_atom": 2.9, "centre_eV": -1.65, "lower_mark_eV": -3.4, "upper_mark_eV": -0.3}, "V 3d": {"electrons_per_atom": 3.9, "centre_eV": -1.51, "lower_mark_eV": -3.2, "upper_mark_eV": -0.3}, "Mo 4d": {"electrons_per_atom": 5.4, "centre_eV": -2.21, "lower_mark_eV": -3.7, "upper_mark_eV": -0.7}}, "states_at_the_fermi_level_per_eV_per_atom": 0.93, "mean_states_per_eV_per_atom_in_ranges_from_the_fermi_level": {"−1.5 to 0 eV": 1.22, "−0.3 to 0 eV": 0.98, "0 to 0.3 eV": 0.87, "0 to 1.5 eV": 0.76}, "shares_at_the_fermi_level_percent": {"V 3d": 30, "Ti 3d": 28, "Mo 4d": 25, "the rest": 17}, "states_at_the_fermi_level_per_eV_per_atom_of_its_element": {"Ti 3d": 0.9, "V 3d": 0.98, "Mo 4d": 0.54}}, "ground_state": {"method": "r²SCAN", "program": "our DFT code", "energy_above_hull_meV_per_atom": 38, "magnetic_order": "ferromagnetic"}, "notes_on_the_results": {"notes": ["Within 1.5 eV of the Fermi level the density of states, per eV and atom and averaged over about 0.1 eV, is highest (1.44) at −0.95 eV. Within 1.5 eV of the Fermi level it is lowest (0.56) at +1.00 eV."]}, "run_times": {"this_property": ["Our DFT code, r²SCAN single point with density of states (7 atoms, 10×10×10 k-mesh, 18×18×18 k-mesh for the density of states, spin-polarised): 56 s on 16 vCPUs (AMD EPYC)."]}}